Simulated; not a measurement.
{"formula": "RbTlS", "space_group": "Pnma", "property": "spin–orbit splittings at the band edges", "method": {"name": "r²SCAN with spin–orbit coupling", "program": "dft", "known_error": "In our tests on 11 semiconductors with no atom heavier than tellurium, r²SCAN's split-off energies were typically 5% under the measured ones (in Carrier and Wei, arXiv:cond-mat/0403409), while its gaps are usually too narrow, and its spin splittings have had only one test against measurement (Sakano et al., arXiv:1205.3005)."}, "notes": ["The bands, and so the gap, were made self-consistent with spin–orbit coupling, with no atom moved.", "The crystal has an inversion, which with time reversal keeps every level twofold, so no band's spins are split.", "Coordinates of k are in the reciprocal axes of the conventional cell.", "The remaining notes are on the crystal's structure and ground state.", "The gap in r²SCAN+rVV10 is typically 20 to 30% too narrow, by our tests."], "values": {"r²SCAN_gap_without_the_coupling_eV": 1.98, "r²SCAN_gap_with_the_coupling_eV": 1.9, "valence_top_at": "Γ", "conduction_bottom_at": "zone-boundary point k = (0.5, 0, 0.5)", "valence_spin_splitting_meV": 0, "valence_spin_splitting_coefficient_α_eV_Å": 0, "conduction_spin_splitting_meV": 0, "conduction_spin_splitting_coefficient_α_eV_Å": 0}, "structure": {"cell": {"a": 7.708, "b": 4.077, "c": 12.315}, "sites": [["Rb", "4c", 0.0374, 0.25, 0.21], ["Tl", "4c", 0.2967, 0.25, 0.9583], ["S", "4c", 0.1514, 0.25, 0.6137]], "relaxed_in": "r²SCAN+rVV10", "starting_structure": "a calculated one from the Open Quantum Materials Database"}, "ground_state": {"method": "r²SCAN+rVV10", "program": "dft", "energy_above_hull_meV_per_atom": 0, "magnetic_order": "none"}, "notes_on_the_results": {"notes": ["Without the coupling, neither edge is a threefold level that lies clear of the other bands, so no split-off energy is given."]}, "run_times": {"this_property": ["r²SCAN single point, 2 runs (12 atoms): 8 s (24 k-points) and 16 s (135 k-points) on 4 vCPUs (Intel Xeon).", "r²SCAN single point with band energies (12 atoms, 24 k-points, bands at 66 k-points): 7 s on 16 vCPUs (Intel Xeon).", "r²SCAN single point with band energies, 3 runs (12 atoms, 24 k-points): from 8 s (bands at 8 k-points) to 13 s (bands at 18 k-points) on 4 vCPUs (Intel Xeon), summing to 31 s.", "r²SCAN+SOC single point with band energies (12 atoms, 24 k-points, with a search for the band edges over many further k-points): 15 s on 16 vCPUs (Intel Xeon).", "Together these used 9.5 vCPU-minutes."]}}